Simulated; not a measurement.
{"fragment": "SiHCl3", "formula": "SiHCl3", "covered_by": "O*, 16 in the cell, or 12.9 a nm²", "face": "tetragonal WSi₂(112)", "about": "Part of a network of reactions for the thermal atomic layer deposition of WSi2 on itself. The slab was cut from the crystal at rev-vdW-DF2's lattice (a = 3.226, c = 7.858 Å), and is 8.4 Å thick, with its lowest 57% of atoms held and Si outermost. In rev-vdW-DF2 it had the lowest surface energy of 19 endings of 9 low-index faces that aren't polar, each in its smallest cell, at chemical potentials midway between those of the film's equilibria with its two neighbouring solids. In rev-vdW-DF2's tests of this slab with Cl, CO and an adatom, a finer k-mesh than the energies' moved an energy of adsorption by up to 0.005 eV (0.3%), a wider cell (where the site was the same) by 0.04 eV (2.4%), and more held layers by 0.09 eV (5.5%), where the percentages are of those energies' mean size. Its outer atoms shift off their symmetric places, in patterns that lie within 0.02 eV a cell of one another. The film is taken to be this form of the crystal, though it may grow in another, or be amorphous.", "method": "Plane-wave PAW DFT in our DFT code. rev-vdW-DF2 made the structures and vibrations, from starts that learned potentials proposed, and r²SCAN+rVV10, optB88-vdW and RPBE are single points on those structures. optB88-vdW is close kin to rev-vdW-DF2, so their agreement shows little. RPBE has no dispersion, so it binds large fragments too weakly, to the slab and to each other. A star marks what is adsorbed. Energies are electronic, with no zero-point energy unless they say so. PET-MAD ran with D3 dispersion. The slab is W24Si60, with its lowest 48 atoms held, in a cell of 1.24 nm² by 27.5 Å, with a dipole correction. Its k-mesh is 2×2 shifted for structures and 3×3 for energies, which are extrapolated from a Gaussian smearing of 0.2 eV. Each energy had a search for lower electronic states. rev-vdW-DF2's also tested for a magnet, and the other methods have spin only where it found one. In a bond or a structure the slab's atoms are marked (s) and the layer's (l), and z is from the slab's highest atom under the layer alone. Atoms count as bonded within 1.22 times the sum of their covalent radii plus 0.1 Å, and hollows of different stacking aren't told apart. Wavenumbers are with the slab held still, so by the reduced mass the stretch of a bond to one of its atoms is too low, by up to about half where that atom is much the lighter. The layer is held still too, so the stretch of a heavy atom's bond to one of its light atoms can be several times too low. The layer's copies are spectators, and whatever the equation names is added to them. Every structure has that same count, which stay whole on the slab but are arranged anew, and its energy is taken against the layer alone, as its own search arranged it, which needn't be the lowest way. What is added can squeeze the spectators into the rest of a small cell, which can cost more than on a wide face at this coverage. Only a metal atom that is added, bare or in a complex, may bond to spectators, and not if one of its ligands is their like. Any other bond to one counts as another species, and so as another step. Whether such a layer would form, or last at a process's temperature, isn't tested here.", "the_layer_alone_in_rev-vdW-DF2": {"copies_by_their_bonds": {"O to 2 Si": 12, "O to 2 Si and 1 W": 3, "O to 1 Si and 1 W": 1}, "copies_under_a_slab_atom": 3, "it_rebuilds_the_face": "It moves atoms of the slab by up to about 1.7 Å."}, "known_errors": ["Against 9 binding energies of H, O and small molecules on Ru, Rh and Ir, derived from measurements, the mean absolute error was 0.33 eV (29% of the mean size) in rev-vdW-DF2, 0.49 (43%) in r²SCAN+rVV10, 0.33 (29%) in optB88-vdW and 0.29 (25%) in RPBE. In rev-vdW-DF2, all of them were too strong. RPBE's error is mostly that of NH₃ and two alkanes, which it binds too weakly or not at all. In rev-vdW-DF2, 7 differences between them of over 0.2 eV (0.61 on average) were 25% off, and 100% had the right sign. So rev-vdW-DF2 missed our pass mark (0.2 eV and 25%, with differences under 50% off and 85% right in sign). Trends between faces are barely tested. No measured case had a halogen, a precursor or a large ligand, or was on Mo or a compound.", "That check is of clean faces. Among spectators only two values were checked, water's binding among O on Ru and CO's barrier to burning among O on Rh (with 0.44 of a layer, against the measured 0.5), and the mean absolute error was 0.18 eV (20% of the mean size) in rev-vdW-DF2, 0.33 (37%) in r²SCAN+rVV10, 0.18 (21%) in optB88-vdW and 0.27 (30%) in RPBE. These are too few for a pass.", "A lower arrangement may exist. A fragment that is no step's reactant has seldom had such a start.", "Of 161 random states and tops on covered faces, a search twice as long from another seed found one lower by over 0.1 eV for 29 (18%), by 1.12 eV at most, and only a higher one for 25. It found one for 1 of the 2 that had none.", "In 14 random cases with no spin in the narrower cells, VASP's r²SCAN+rVV10 gave the saddles' heights over their two ends within 0.008 eV of this program's on average (1.0% of their mean size), and 0.04 eV at worst."], "search": "The learned potential PET-MAD relaxed 112 starts, and then 64 changes to the lowest. The starts brought the free molecule down onto the layer or into a hole in it, or took its poses from the clean face, so a lower form may lie behind a barrier. Some were set aside, as it bonded to a spectator (5 starts); it broke up (4 starts); one of the slab's atoms left its site (3 starts). Another learned potential relaxed the lowest again. DFT relaxed 6 of the proposed structures.", "reaction": "SiHCl3(g) → SiHCl3*", "its_energy_eV": {"covered": {"rev-vdW-DF2": -0.51, "r²SCAN+rVV10": -0.56, "optB88-vdW": -0.66, "RPBE": 0.26, "range": "0.92 eV, 185% of their mean size (0.15 eV without RPBE)", "signs": "differ, but only by RPBE's"}, "clean": {"rev-vdW-DF2": -0.4, "r²SCAN+rVV10": -0.41, "optB88-vdW": -0.5, "RPBE": 0.22}}, "rise_from_the_clean_face_eV": {"rev-vdW-DF2": -0.11, "r²SCAN+rVV10": -0.14, "optB88-vdW": -0.16, "RPBE": 0.04, "range": "0.20 eV, 178% of their mean size (0.05 eV without RPBE)", "signs": "differ, but only by RPBE's"}, "in_rev-vdW-DF2": {"bonded": "no bond to the slab", "bonded_on_the_clean_face": "no bond to the slab", "bonds_to_the_slab_Å": "none, and the nearest contact is 3.30 Å", "own_bonds_Å": {"Cl1–Si2": 2.05, "Si2–H3": 1.47, "Si2–Cl4": 2.04, "Si2–Cl5": 2.07}, "bader_charge_e": 0.03, "bader_charges_e": {"Cl1": -0.72, "Si2": 2.8, "H3": -0.6, "Cl4": -0.72, "Cl5": -0.72}, "work_function_eV": {"the_layer_alone": 5.9, "with_it": 5.6}, "wavenumbers_cm-1": "17 18 33 49 62 73 171 177 234 459 541 573 752 771 2255", "to_the_nearest_spectators_Å": ["Cl5–O(l) 3.21", "Cl5–O(l) 3.32", "Si2–O(l) 3.34"], "structure_Å": "Cl1 0.00 0.00 2.64; Si2 -1.55 -1.07 3.46; H3 -2.81 -0.31 3.39; Cl4 -1.09 -1.51 5.39; Cl5 -1.78 -2.86 2.44; O(l) -1.15 -1.36 -0.33; O(l) -1.94 -5.63 0.61; O(l) -2.54 0.56 0.72"}, "notes_on_the_results": {"doubts": ["SiHCl3*, with the layer, moves an atom of the slab by about 1.69 Å, so it doesn't simply lie on the face as that was cut."]}, "run_times": ["a search for a fragment's layers with the learned potential PET-MAD (113 atoms): 4,256 s on 16 vCPUs (AMD EPYC).", "anneals by molecular dynamics, and relaxations with a learned potential, and not DFT (100 atoms): 118 s on one shared H100.", "relaxations with a learned potential, and not DFT, 2 runs (100 to 105 atoms): 1 to 2 s each on one shared H100.", "rev-vdW-DF2 relaxation of a slab in our DFT code, 8 runs (100 to 105 atoms): 81 to 468 s each on 16 vCPUs (AMD EPYC, Intel Xeon).", "rev-vdW-DF2 single point on a slab in our DFT code, with a search for lower electronic states, 4 runs (100 to 105 atoms): 39 to 488 s each on 16 vCPUs (AMD EPYC, Intel Xeon).", "a search for a fragment's poses with the learned potential PET-MAD (89 atoms): 519 s on 16 vCPUs (AMD EPYC).", "a search for a fragment's poses among spectators with the learned potential PET-MAD (105 atoms): 973 s on 16 vCPUs (AMD EPYC).", "r²SCAN+rVV10 single point on a slab in our DFT code, with a search for lower electronic states, 2 runs (100 to 105 atoms): 160 to 395 s each on 16 vCPUs (AMD EPYC, Intel Xeon).", "optB88-vdW single point on a slab in our DFT code, with a search for lower electronic states, 2 runs (100 to 105 atoms): 50 to 87 s each on 16 vCPUs (AMD EPYC, Intel Xeon).", "RPBE single point on a slab in our DFT code, with a search for lower electronic states, 2 runs (100 to 105 atoms): 58 to 95 s each on 16 vCPUs (AMD EPYC, Intel Xeon).", "rev-vdW-DF2 force constants of an adsorbate by finite differences in our DFT code (105 atoms): 483 s on 16 vCPUs (Intel Xeon)."]}